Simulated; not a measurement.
{"formula": "Ni(SCN)2", "space_group": "C2/m", "property": "magnetic ordering temperature, exchange couplings and magnons", "method": {"name": "r²SCAN+rVV10 fit to collinear orders' energies, with a classical Monte Carlo", "program": "The DFT code and UppASD 6.0.2", "known_error": "On insulators in our tests, it came within a quarter of the measured ordering temperature for 8 of 17, and was mostly too high."}, "notes": ["The couplings are from the energies of collinear orders, with the relaxed crystal held. 18 runs were made, in cells of up to 28 atoms. The k-meshes have 24 to 54 points.", "The magnons are from linear spin-wave theory without anisotropy.", "The Curie–Weiss temperature is much rougher than an ordering temperature, and can have the wrong sign where couplings compete.", "A coupling's neighbours are the number of such pairs that an atom of its first site has, on average.", "With the same couplings, quantum spins S would have mean-field and Curie–Weiss temperatures (S + 1)/S times as large as these classical ones.", "For Cr, Mn, Fe and Ni, r²SCAN's couplings are about 1.2 to 2.2 times too strong (judging by Alaei et al., arXiv:2504.15764). Classical spins order too low, which partly hides that in the temperature.", "The remaining notes are on the crystal's structure and ground state.", "Without a U, the gap in r²SCAN+rVV10 of a compound with moments on an open d shell can be several times too narrow.", "r²SCAN+rVV10 can choose the wrong magnetic order, or give one to a crystal that really has none."], "caution": "Some of these results are doubtful; see the notes after them.", "values": {"neel_temperature_K": null, "mean_field_temperature_K": 101, "curie_weiss_temperature_K": 75, "model_keeps_the_order": true, "magnon_bandwidth_meV": 47, "fastest_magnon_speed_km_per_s": 5.3, "slowest_magnon_speed_km_per_s": 0.61, "mean_spins_with_what_they_induce_μB": {"Ni": 2.0}, "chief_couplings": [{"pair": "Ni–Ni", "distance_Å": 3.61, "neighbours": 2, "spins": "parallel", "J_meV": 7.99}, {"pair": "Ni–Ni", "distance_Å": 5.5, "neighbours": 4, "spins": "parallel", "J_meV": 2.9}, {"pair": "Ni–Ni", "distance_Å": 7.01, "neighbours": 4, "spins": "opposed", "J_meV": -0.82}, {"pair": "Ni–Ni", "distance_Å": 7.21, "neighbours": 2, "spins": "parallel", "J_meV": -2.42}]}, "structure": {"cell": {"a": 10.399, "b": 3.607, "c": 6.087, "beta": 106.73}, "sites": [["Ni", "2a", 0, 0, 0], ["C", "4i", 0.2347, 0, 0.7869], ["N", "4i", 0.1327, 0, 0.8304], ["S", "4i", 0.3812, 0, 0.7349]], "relaxed_in": "r²SCAN+rVV10", "starting_structure": "a measured one from the Crystallography Open Database"}, "measured": ["The measured magnetic order is antiferromagnetic, with ferromagnetic layers stacked antiferromagnetically, at 1.5 K, by neutron diffraction, on a powder (Bassey et al., arXiv:2003.03448, 2020).", "The measured Néel temperature is 54 K, by magnetic susceptibility, on a powder (Bassey et al., arXiv:2003.03448, 2020).", "The measured Weiss temperature is 29 K, from the magnetic susceptibility, on a powder (Bassey et al., arXiv:2003.03448, 2020).", "A real order can be non-collinear, or repeat over a longer distance than any of the few arrangements that are calculated.", "A measured Weiss temperature is the intercept of a fit, and depends on the range that is fitted and on the crystal field as well as on the exchange."], "ground_state": {"method": "r²SCAN+rVV10", "program": "dft", "energy_above_hull_meV_per_atom": 313, "magnetic_order": "antiferromagnetic"}, "notes_on_the_results": {"notes": ["They are fitted to E = −Σ J e·e over pairs of unit vectors, so a positive J favours parallel spins. There are 6 couplings, out to 7.2 Å, which take in those of longer bonds. Of the couplings, 2 are too small to tell from none, and taken as none. The fit misses the energies by 1.2 meV per spin, where those energies span 24 meV per spin. So large a misfit could hide weak couplings that matter, so the results are rough.", "All of one atom's couplings add up to: Ni +26.0 meV. In such a sum each counts as positive where it favours this order. In the model, parallel spins lie 3.3 meV per spin above this order, with the structure held.", "In the model this order is stable against every small turn, so no spiral, canting or other order lies lower.", "In a classical Monte Carlo (UppASD) it orders at 59 K, against 101 K in mean field. In one direction the order has next to no stiffness, so the Monte Carlo's figure depends much on the shape of the sample that was simulated, and isn't given as a value."]}, "run_times": {"this_property": ["r²SCAN+rVV10 single point, 6 runs (14 atoms, spin-polarised): from 13 s to 14 s (both of those: 54 k-points) on 4 vCPUs (AMD EPYC), summing to 79 s.", "r²SCAN+rVV10 single point, 12 runs (spin-polarised): from 7 s (14 atoms, 48 k-points) to 11 s (28 atoms, 24 k-points) on 16 vCPUs (AMD EPYC), summing to 1.9 min.", "UppASD, classical Heisenberg Monte Carlo temperature scan with the model's ground state and spin waves (2 spins and 12 couplings per cell, supercells of some thousands of spins): 21 s on 16 vCPUs (AMD EPYC).", "Together these used 41 vCPU-minutes."]}}